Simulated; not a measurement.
{"formula": "Li2VOF4", "space_group": "Cc", "property": "magnetic ground state among collinear orders", "method": {"name": "r²SCAN+U (U = 1 eV on V)", "program": "dft", "known_error": "On oxides and halides with a U in our tests, it told rightly whether a magnet has a net moment or is an antiferromagnet in 158 of 184, missed measured ordered moments by 0.3 μB on average, and gave an order to 10 of 11 that really have none. Its competing phases and elements may have used any of our builds. Put on one zero, their energies agreed within 0.13 meV per atom in nine of ten, but about one magnetic run in fifty ended in another state."}, "notes": ["The moments are spins alone, and a site's is that within a sphere whose radius is about 0.4 of its atom's shortest bond.", "In our tests on five chlorides and bromides, the gap in r²SCAN with a U was up to 1.5 eV too narrow. We have tested no fluoride, whose gap may be several eV too narrow.", "A U can give moments to a compound with one d electron that really has none, as it does the metal SrVO₃, and VO₂, whose ions really pair."], "caution": "Some of these results are doubtful; see the notes after them.", "values": {"magnetic_order": "ferromagnetic", "kind_of_order_is_decided_in_this_method": false, "net_moment_μB_per_formula_unit": 1.0, "magnetisation_T": 0.13, "site_moments_μB": {"V": 0.74, "O": -0.1}, "list_of_orders": [{"order": "parallel spins", "energy_meV_per_magnetic_atom": 0}, {"order": "spins opposed in none of the V–V pairs at 3.69 Å, none at 5.17 Å and half at 5.59 Å", "energy_meV_per_magnetic_atom": 0.0}, {"order": "spins opposed in none of the V–V pairs at 3.69 Å, none at 5.17 Å and all at 5.59 Å", "energy_meV_per_magnetic_atom": 0.0}, {"order": "spins opposed in none of the V–V pairs at 3.69 Å, all at 5.17 Å and all at 5.59 Å", "energy_meV_per_magnetic_atom": 0.1}, {"order": "spins opposed in all of the V–V pairs at 3.69 Å, half at 5.17 Å and half at 5.59 Å", "energy_meV_per_magnetic_atom": 2.0}]}, "structure": {"cell": {"a": 3.693, "b": 9.663, "c": 9.901, "beta": 90.64}, "sites": [["Li", "4a", 0, 0.1388, 0], ["Li", "4a", 0.0031, 0.1886, 0.6751], ["V", "4a", 0.0595, 0.1349, 0.3679], ["O", "4a", 0.002, 0.3447, 0.8584], ["F", "4a", -0.0015, 0.2255, 0.188], ["F", "4a", 0.0099, 0.0508, 0.5383], ["F", "4a", 0.4906, 0.4534, 0.3056], ["F", "4a", 0.4987, 0.1965, 0.9759]], "relaxed_in": "r²SCAN+U (U = 1 eV on V)", "starting_structure": "a calculated one from the Materials Project"}, "ground_state": {"method": "r²SCAN+U", "program": "dft", "energy_above_hull_meV_per_atom": 19}, "notes_on_the_results": {"notes": ["By their coarse meshes of k-points, the list's energies can be several meV off.", "Another structure of this formula, one from the Materials Project in space group Cc too but with its atoms arranged differently, lies 12 meV per atom below the crystal.", "The magnetic order is undecided, since the lowest states are too close to rank with confidence. One of them has opposed spins and no net moment, and the values are for another. The pairs that O bridges at over 140° are V–O–V at 3.69 Å (166°).", "This is the lowest state found from 13 collinear starts. The list's distances and energies, per V, are from rougher runs with fewer k-points, on the structure relaxed from parallel spins. In the rougher runs, an opposed order at +2.1 meV per V has a gap in r²SCAN+U that is 0.31 eV wider than parallel spins'. The list leaves out further states, from +0.1 up.", "The electrons with a U may settle in several states, and this is the lowest that a search found in this cell."]}}